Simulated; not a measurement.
{"formula": "Tl3BiSe4", "space_group": "R-3m", "property": "band gap", "method": {"name": "HSE06, without phonons or spin–orbit coupling, but for the values that name the coupling", "program": "dft", "known_error": "In our tests on 27 semiconductors to which it gave under 1 eV, HSE06 missed the measured gap by 0.2 eV on average."}, "notes": ["HSE06's band edges were sought on its k-mesh, at points where the ground state's bands lie at or near their edges, and where its own levels pointed to a narrower gap. So a place that symmetry doesn't fix is usually taken from those bands, and is only rough.", "The change that spin–orbit coupling makes to the gap is from HSE06 made self-consistent with it.", "The gap with the coupling is the one to compare with measurement.", "In our tests on 16 gaps under 4 eV, HSE06 with the coupling was 0.2 eV narrower than measured on average, and it can be 1 eV narrower in an ionic crystal.", "Coordinates of k are in the reciprocal axes of the conventional cell.", "The remaining notes are on the crystal's structure and ground state.", "The ground state's two gaps alone don't show whether spin–orbit coupling has inverted the bands."], "caution": "Some of these results are doubtful; see the notes after them.", "values": {"band_gap_eV": 0.19, "gap_type": "indirect", "valence_top_at": "zone-boundary point k = (0, 0, 1.5)", "conduction_bottom_at": "near k = (0.38, 0.25, 0.5)", "least_direct_gap_eV": 0.33, "least_direct_gap_at": "zone-boundary point k = (0, 0, 1.5)", "band_gap_with_spin_orbit_eV": 0.09, "gap_type_with_spin_orbit": "direct, or nearly so", "least_direct_gap_with_spin_orbit_eV": 0.09}, "structure": {"cell": {"a": 4.203, "c": 44.601}, "sites": [["Tl", "3a", 0, 0, 0], ["Tl", "6c", 0, 0, 0.2518], ["Bi", "3b", 0, 0, 0.5], ["Se", "6c", 0, 0, 0.1292], ["Se", "6c", 0, 0, 0.3685]], "relaxed_in": "r²SCAN+rVV10", "starting_structure": "a calculated one from the Alexandria database"}, "ground_state": {"method": "r²SCAN+rVV10", "program": "dft", "energy_above_hull_meV_per_atom": 19, "band_gap_eV": 0.0, "band_gap_with_spin_orbit_eV": 0.06, "magnetic_order": "none"}, "notes_on_the_results": {"notes": ["In so narrow a gap the coupling may have inverted the bands, which this calculation doesn't check.", "The remaining notes are on the crystal's structure and ground state.", "The ground state's bands, in r²SCAN+rVV10, touch or overlap only slightly, and that functional can close a real gap."]}, "run_times": {"this_property": ["HSE06 single point with band energies, 3 runs (8 atoms, 100 k-points): from 41 s to 58 s (both of those: bands at 3 k-points) on 16 vCPUs (Intel Xeon), summing to 2.6 min.", "HSE06+SOC single point with band energies, 3 runs (8 atoms, 100 k-points, bands at 3 k-points): 2.0 to 5.4 min each on 32 vCPUs, summing to 12 min.", "Together these used 7.3 vCPU-hours."]}}